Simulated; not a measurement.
{"property": "how strain changes a hop's barrier", "host": "fcc Rh", "formula": "Rh", "defect": "Zn on a site of Rh paired with a vacancy of Rh", "symbol": "Zn_Rh–v_Rh", "method": "Plane-wave PAW DFT, in a supercell of 108 sites with 4×4×4 k-points, Methfessel–Paxton smearing of 0.2 eV and the defect's own symmetry, at 0 K and without vibrations, dispersion or spin–orbit coupling. The starts are the lowest form and the highest saddle of the lowest path for long-range travel that a search with elastic bands had found in r²SCAN, without strain and with an older build. That path keeps the vacancy within 3.9 Å of the guest. PBEsol relaxed the atoms to 0.005 eV/Å without strain, and to 0.01 at each strain of the series. The saddle, to twice those forces, came from a minimum-mode search on 2×2×2 k-points that tested its curvature and order once but not its ends, and was mostly followed by relaxations across that mode and our own Newton steps along it. r²SCAN and RPBE each moved the atoms again, without strain. Each method has its own lattice and elastic constants, and its cutoff's middle is 390 eV in PBEsol, 450 eV in r²SCAN and 390 eV in RPBE. Each relaxed cell was searched for lower electronic states of that symmetry. A strained one starts from the unstrained structure and magnetic order, so another form may come lower under strain. Dipoles come from the stress less the perfect supercell's, averaged over the defect's own symmetry.", "known_error": "This kind missed its check against measurements. The main methods missed five measured migration volumes, all small and four of them in metals, by 93% of their mean size on average, and one in its sign. PBEsol came within 15% on average of ten activation volumes of diffusion in Cu, Ag, Au and Al, but those are mostly the vacancy's formation. Five interstitials' anisotropies at rest in bcc metals came within 4% on average, though four were measured only as one range. No compound or saddle's anisotropy was checked. The k-mesh suits the barrier and the migration volume, in which its error mostly cancels, but is coarse for each state's own relaxation volume and dipole. ", "definitions": "Strain and stress are positive in tension. The conventional cell's a lies along x and its b in the plane of x and y, and tensors are listed as xx, yy, zz, yz, xz and xy. The elastic dipole is minus the formation energy's slope in the strain, with the atoms' chemical potentials fixed. The relaxation volume is that energy's slope in the pressure, where 1 Å³ is 6.24 meV/GPa. It's the crystal's change of volume at a fixed number of sites. An atom's listed neighbours are only its nearest, and may leave out bonds that are over about a tenth longer. So these volumes and the series leave out the new site that a vacancy's atom may take elsewhere, which its formation volume and enthalpy would include. The barrier is the saddle's energy over the lowest form's, which needn't lie beside it, and leaves out the defect's formation. The migration dipole is the saddle's less the mean over the lowest form's orientations, and a positive migration volume means that pressure raises the barrier. Under biaxial strain the crystal is a film on the named plane with a free face, and under uniaxial stress a bar along the named direction with free sides, both by linear elasticity. Slopes are for the printed orientation under each equivalent plane or direction. The series takes at each sign the one that lowers the energy most, as if the defect could turn, and does so for the form and the saddle separately, so it gives the easiest copy of this hop, which needn't be enough for long-range travel. The barrier's slopes hold only while a strain splits the lowest form's orientations by less than kT.", "notes": ["Another form lay within 0.15 eV of the lowest, and could fall below it under strain."], "host_crystal": {"space_group": "Fm-3m", "a_b_c_Å": {"PBEsol": [3.78, 3.78, 3.78], "r²SCAN": [3.8, 3.8, 3.8], "RPBE": [3.853, 3.853, 3.853]}, "volume_per_atom_Å3": {"PBEsol": 13.5, "r²SCAN": 13.72, "RPBE": 14.3}, "bulk_modulus_GPa": {"PBEsol": 296, "r²SCAN": 282, "RPBE": 239}, "elastic_constants_in_PBEsol_GPa": {"C11": 473, "C12": 208, "C44": 214}}, "lowest_form": {"structure_in_PBEsol": {"point_group_within_0.04_Å": "mm2", "in_words": "One Zn has 11 Rh at 2.63 to 2.75 Å, and lies on a site of Rh, which in the perfect crystal has 12 neighbours at a mean 2.67 Å. A site of Rh, which in the perfect crystal has 12 neighbours at a mean 2.67 Å, is empty, with 1 Zn at 2.59 Å and 11 Rh at 2.63 to 2.66 Å from its middle.", "nearest_atoms_Å": ["Zn -0.92 -0.92 0.00", "Rh -0.95 2.77 0.00", "Rh 2.77 -0.95 0.00", "Rh 0.92 -0.95 1.89", "Rh -0.95 0.92 1.89", "Rh 0.92 2.78 1.86", "Rh 0.92 -0.95 -1.89", "Rh 2.78 2.78 0.00", "Rh 2.78 0.92 1.86", "Rh -0.95 0.92 -1.89", "Rh 0.92 2.78 -1.86", "Rh 2.78 0.92 -1.86", "Rh -2.85 0.92 0.00", "Rh 0.92 -2.85 0.00", "Rh -2.86 -0.98 1.89", "Rh -0.98 -2.86 1.89", "Rh -2.86 -0.98 -1.89", "Rh -0.98 -2.86 -1.89", "Rh -2.86 -2.86 0.00"]}, "Bader_charges_and_volumes_in_PBEsol": "Zn +0.45 e and 11.1 Å³", "elastic_dipole_eV": {"PBEsol": [-8.8, -8.8, -8.2, 0.0, 0.0, 0.2], "r²SCAN": [-8.7, -8.7, -8.1, 0.0, 0.0, 0.2], "RPBE": [-6.7, -6.7, -6.0, 0.0, 0.0, 0.2]}, "relaxation_volume_Å3": {"PBEsol": -4.6, "r²SCAN": -4.8, "RPBE": -4.4}}, "saddle": {"structure_in_PBEsol": {"point_group_within_0.04_Å": "m", "in_words": "One Zn has 10 Rh at 2.44 to 2.71 Å, and lies 0.19 Å from a site of Rh, which in the perfect crystal has 12 neighbours at a mean 2.67 Å. One Rh lies between the sites, with 3 Rh at 2.43 to 2.48 Å and 1 Zn at 2.44 Å. A site of Rh, which in the perfect crystal has 12 neighbours at a mean 2.67 Å, is empty, with 10 Rh at 2.58 to 2.79 Å and 1 Zn at 2.84 Å from its middle. A second has the same distances.", "nearest_atoms_Å": ["Zn -1.53 -0.75 -0.75", "Rh 0.47 0.23 0.23", "Rh -1.49 1.24 1.24", "Rh 2.53 -0.73 -0.73", "Rh 2.52 1.22 1.22", "Rh -3.28 -2.61 -0.69", "Rh -3.28 -0.69 -2.61", "Rh 0.53 -2.49 -0.64", "Rh 0.53 -0.64 -2.49", "Rh 0.53 3.02 1.16", "Rh 0.53 1.16 3.02", "Rh -1.36 -2.59 -2.59", "Rh -3.27 1.22 -0.70", "Rh -3.27 -0.70 1.22", "Rh 0.53 -2.55 3.07", "Rh 0.53 3.07 -2.55", "Rh -1.35 3.07 -0.69", "Rh -1.35 -0.69 3.07", "Rh 2.40 3.07 -0.69", "Rh -1.34 -2.55 1.21"]}, "Bader_charges_and_volumes_in_PBEsol": "Zn +0.42 e and 10.3 Å³; Rh +0.00 e and 16.6 Å³", "elastic_dipole_eV": {"PBEsol": [2.6, -8.8, -8.8, -0.2, -0.7, -0.7], "r²SCAN": [2.2, -8.4, -8.4, -0.5, -0.6, -0.6], "RPBE": [3.5, -6.5, -6.5, -0.4, -0.5, -0.5]}, "relaxation_volume_Å3": {"PBEsol": -2.7, "r²SCAN": -2.8, "RPBE": -2.2}}, "hop": {"largest_moves_between_its_ends": "Rh by (0.0, 1.9, -1.9) Å", "barrier_eV": {"PBEsol": 1.82, "r²SCAN": 1.68, "RPBE": 1.59}, "migration_dipole_eV": {"PBEsol": [11.2, -0.3, -0.3, -0.2, -0.7, -0.7], "r²SCAN": [10.8, 0.1, 0.1, -0.5, -0.6, -0.6], "RPBE": [10.0, 0.0, 0.0, -0.4, -0.5, -0.5]}, "migration_volume_Å3": {"PBEsol": 1.9, "r²SCAN": 2.1, "RPBE": 2.2}, "slopes_of_the_barrier": {"meV_per_%_of_biaxial_strain": {"(1 1 1)": {"PBEsol": -68, "r²SCAN": -72, "RPBE": -63}, "(1 -1 -1)": {"PBEsol": -41, "r²SCAN": -46, "RPBE": -43}, "(1 1 -1), (1 -1 1)": {"PBEsol": -50, "r²SCAN": -48, "RPBE": -45}}, "meV_per_%_of_strain_under_uniaxial_stress": {"[1 0 0]": {"PBEsol": -114, "r²SCAN": -107, "RPBE": -100}, "[0 1 0], [0 0 1]": {"PBEsol": 36, "r²SCAN": 32, "RPBE": 30}}}, "classical_rates_with_an_assumed_prefactor_of_1e13_per_s": {"at_400_°C": {"log10_of_hops_per_s": {"PBEsol": -0.6, "r²SCAN": 0.4, "RPBE": 1.1}, "factor_at_1_GPa_of_pressure": {"PBEsol": 0.81, "r²SCAN": 0.8, "RPBE": 0.79}, "range_of_the_methods_in_decades": 1.7}}}, "agreement_of_the_methods": "Each of the defect's volumes and slopes has 3 methods. Of the 8 that aren't close to zero, they agree on every sign, and their range is a median 13% of the largest size.", "series_in_PBEsol": {"hydrostatic_pressure": {"volume_change_%": [-1.5, 0.0, 1.5], "pressure_GPa": [4.63, 0.0, -4.26], "lowest_form": {"mean_distance_from_Zn_to_its_11_nearest_Rh_Å": [2.662, 2.679, 2.695], "mean_distance_from_an_empty_site_of_Rh_to_its_neighbours_Å": [2.621, 2.638, 2.656]}, "saddle": {"mean_distance_from_Zn_to_its_10_nearest_Rh_Å": [2.599, 2.615, 2.631], "mean_distance_from_an_empty_site_of_Rh_to_its_neighbours_less_any_that_has_left_its_site_Å": [2.671, 2.687, 2.704]}, "barrier_eV": [1.871, 1.817, 1.764]}, "biaxial_strain_on_(1 1 1)_unless_another_is_named": {"strain_%": [-2.0, -1.0, 0.0, 1.0, 2.0], "stress_GPa": [-14.8, -6.96, 0.0, 6.14, 11.53], "volume_change_per_unit_strain": 1.47, "lowest_form": {"plane": ["(1 1 1)", "(1 1 1)", null, "(1 -1 -1)", "(1 -1 -1)"], "mean_distance_from_Zn_to_its_11_nearest_Rh_Å": [2.645, 2.661, 2.679, 2.693, 2.708], "mean_distance_from_an_empty_site_of_Rh_to_its_neighbours_Å": [2.605, 2.621, 2.638, 2.656, 2.673]}, "saddle": {"plane": ["(1 -1 -1)", "(1 -1 -1)", null, "(1 1 1)", "(1 1 1)"], "mean_distance_from_Zn_to_its_10_nearest_Rh_Å": [2.581, 2.598, 2.615, 2.634, 2.654], "mean_distance_from_an_empty_site_of_Rh_to_its_neighbours_less_any_that_has_left_its_site_Å": [2.659, 2.673, 2.687, 2.702, 2.718]}, "barrier_eV": [1.876, 1.853, 1.817, 1.748, 1.67]}, "uniaxial_stress_along_[1 0 0]_unless_another_is_named": {"strain_%": [-1.0, 0.0, 1.0], "stress_GPa": [-3.49, 0.0, 3.43], "volume_change_per_unit_strain": 0.39, "lowest_form": {"direction": ["[1 0 0]", null, "[0 0 1]"], "mean_distance_from_Zn_to_its_11_nearest_Rh_Å": [2.676, 2.679, 2.686], "mean_distance_from_an_empty_site_of_Rh_to_its_neighbours_Å": [2.633, 2.638, 2.643]}, "saddle": {"direction": ["[0 1 0]", null, "[1 0 0]"], "mean_distance_from_Zn_to_its_10_nearest_Rh_Å": [2.612, 2.615, 2.622], "mean_distance_from_an_empty_site_of_Rh_to_its_neighbours_less_any_that_has_left_its_site_Å": [2.683, 2.687, 2.691]}, "barrier_eV": [1.778, 1.817, 1.71]}}, "run_times": ["PBEsol relaxation and search for lower states of the perfect supercell, in the DFT code (108 atoms): 56 s on 32 vCPUs (AMD EPYC).", "PBEsol relaxation and search for lower states, in the DFT code (107 atoms): 355 s on 32 vCPUs (Intel Xeon).", "PBEsol relaxations and searches for lower states under strain of the perfect supercell, in the DFT code, 6 runs (108 atoms): 118 to 421 s each on 32 vCPUs (AMD EPYC).", "PBEsol relaxations and searches for lower states under strain, in the DFT code, 3 runs (107 atoms): 569 to 1,033 s each on 32 vCPUs (AMD EPYC, Intel Xeon).", "PBEsol saddle search, in the DFT code (107 atoms): 498 s on 32 vCPUs (Intel Xeon).", "PBEsol saddle search and search for lower states, in the DFT code (107 atoms): 412 s on 32 vCPUs (Intel Xeon).", "PBEsol saddle searches and searches for lower states under strain, in the DFT code, 3 runs (107 atoms): 865 to 1,797 s each on 32 vCPUs (AMD EPYC, Intel Xeon).", "r²SCAN relaxation and search for lower states of the perfect supercell, in the DFT code (108 atoms): 114 s on 32 vCPUs (AMD EPYC).", "r²SCAN relaxation and search for lower states, in the DFT code (107 atoms): 444 s on 32 vCPUs (Intel Xeon).", "r²SCAN saddle search and search for lower states, in the DFT code (107 atoms): 626 s on 32 vCPUs (AMD EPYC).", "RPBE relaxation and search for lower states of the perfect supercell, in the DFT code (108 atoms): 70 s on 32 vCPUs (AMD EPYC).", "RPBE relaxation and search for lower states, in the DFT code (107 atoms): 411 s on 32 vCPUs (Intel Xeon).", "RPBE saddle search and search for lower states, in the DFT code (107 atoms): 371 s on 32 vCPUs (AMD EPYC)."]}